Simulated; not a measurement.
{"material": "amorphous SiO₂/largely crystalline HfO₂ with an oxide layer of 50% Tc and 50% Yb", "family": "dipole layers between amorphous silica and largely crystalline hafnia", "design": {"dopant": "Tc", "codopant": "Yb", "share": 50}, "added_cations_1e14_per_cm2": {"Tc": 3.63, "Yb": 3.63}, "method": "Learned potentials made this structure. NEP89 quenched the two films, and PET-MAD relaxed them, and then, with every mass set to 25 u, melted the middle of the stack at 5000 K, held it at 3200 K for 4.5 ps, cooled it to 1400 K in 9 ps and then to 100 K, and relaxed it. r²SCAN in VASP at 420 eV (PAW, Γ point, dipole correction) then relaxed it for up to 12 steps, towards 0.12 eV/Å. Atoms tagged 0 stayed where the potentials put them, and those tagged 2 moved as one body. A threshold shift is the vacuum step of a blank, which is the same stack with a layer of HfO₂, less this stack's. The learned potential is poor for open 4f shells, so it melted Lu in place of Yb, and only the DFT relaxation tells the two apart. There Yb is trivalent, with its 4f electrons held in the core, so their levels are left out of the gap. In trials with Tc alone, no chain of bonds joined the silica to the hafnia in 8 of 11 cells. The shift of such a cell is that of two separate faces with the oxide between them, and not of a bonded gate stack. Our DFT code has no PAW file of Eu, Gd or Yb with 4f in the core, so VASP calculated these cells. The undoped ones are our DFT code's.", "check_against_measurements": "This method missed its check: for six elements, differences between mean shifts were 0.32 V off, where 0.25 was allowed and predicting no change gives 0.44. That supports a large change's direction, and not its size. The other quantities are unchecked. No measured shift was compared for Tc. No measured shift was compared for Yb.", "limits": "There is no silicon channel, gate metal or fixed charge, and the layer was put at the interface by hand. The potentials have no explicit long-range electrostatics. PET-MAD's energies favour large dipoles more than r²SCAN's do, so it probably exaggerates differences between layers. The slab's free faces can set its gap. The melt's height is fixed by an assumed volume for each oxide, which the added thickness mostly repeats.", "note": "This is one small glass. Its step scatters from glass to glass by 0.6 to 1.2 V, depending on the layer, so only the mean of many is a prediction. A state's shares are of its weight inside VASP's PAW spheres, and another division would give other shares.", "zero_of_the_shifts": "The blank only adds HfO₂ to HfO₂, which should shift nothing, yet its vacuum step lies 0.26 ± 0.05 V from that of the stack with no layer, for an unknown cause. So the zero of these shifts is unsure by about that much, and those from the blank were mostly more negative than the measured ones.", "r2SCAN": {"vacuum_step_hafnia_less_silica_eV": -0.536, "slab_gap_eV": 0.596, "highest_filled_state_shares": {"O": 0.9, "Si": 0.0, "Hf": 0.09, "Tc": 0.0, "Yb": 0.01}, "lowest_empty_state_shares": {"O": 0.3, "Si": 0.0, "Hf": 0.02, "Tc": 0.59, "Yb": 0.09}, "threshold_shift_V": -1.023, "largest_force_left_eV_per_angstrom": 0.167, "dopants": {"Tc": {"effective_coordination_number": 4.15, "oxygen_bond_angstrom": 1.728, "share_of_its_oxygens_on_Si": 0.0, "share_of_its_oxygens_on_Hf": 0.29}, "Yb": {"effective_coordination_number": 4.66, "oxygen_bond_angstrom": 2.167, "share_of_its_oxygens_on_Si": 0.33, "share_of_its_oxygens_on_Hf": 0.22}}, "Si_O_Si_bridges": 46, "oxygens_on_one_Si": 4, "O_O_bonds": 0}, "structure_from_the_learned_potentials": {"cell_angstrom": [10.5, 10.5, 31.0], "elements": "O O Si O O O O Si Si O O Si O O O Si O O Si Si Si O O Si O O O Si O O Si Si O O O O O Si Si O O O Si Si O O Si O O Si O O O O O O O O O Si O Si Si O O O O Si Si O O Si O Hf O Hf O Hf Hf O O Hf Hf O O O O Hf O O O O O O O Hf O Hf O Hf O Hf O O Hf O O Hf O O O Hf O Hf O O O O O Hf O O O Hf O O O O Hf Hf O Hf Hf Hf O O O Hf O O O O O Hf O O O Tc O O Tc Yb Yb O O Tc O O O O O O O O O O Yb O Yb Tc O O", "tags": "0111010001010011100100100000110011000100101011101110101000011010111101111122111211212222112221121111121221112222222211111211121212211212222112221111111111111111111111111111", "positions_angstrom": [[2.293, 9.936, 7.343], [7.922, 0.628, 10.134], [4.522, 7.902, 11.838], [2.752, 5.417, 10.948], [10.026, 10.475, 7.549], [7.894, 6.664, 10.376], [7.614, 9.796, 6.24], [3.198, 8.731, 6.749], [0.568, 2.601, 8.816], [3.699, 1.141, 12.529], [9.346, 1.275, 5.452], [4.382, 10.325, 11.844], [1.461, 1.271, 8.824], [9.196, 4.045, 5.583], [5.618, 2.887, 12.426], [6.407, 6.165, 9.964], [7.53, 7.643, 12.944], [6.15, 9.936, 8.395], [1.002, 10.329, 8.243], [6.827, 3.89, 11.971], [3.392, 6.002, 7.625], [3.493, 7.612, 7.902], [9.359, 8.617, 11.146], [0.441, 7.893, 5.949], [5.853, 1.203, 6.434], [0.282, 7.858, 7.59], [1.754, 5.787, 7.692], [6.083, 5.442, 6.891], [7.237, 4.859, 13.159], [5.419, 0.367, 10.774], [0.398, 6.431, 8.401], [9.341, 2.633, 6.372], [6.2, 4.725, 10.671], [3.629, 2.962, 10.616], [2.081, 8.043, 5.677], [0.166, 2.857, 7.274], [4.703, 9.292, 6.267], [2.946, 4.215, 9.859], [6.062, 10.117, 6.779], [10.09, 9.16, 5.368], [3.306, 3.948, 13.02], [6.029, 2.026, 8.894], [2.905, 5.476, 12.568], [9.2, 10.286, 6.143], [0.9, 9.456, 9.616], [1.462, 3.818, 9.379], [0.511, 7.157, 13.078], [9.614, 5.577, 7.805], [9.681, 6.353, 12.427], [4.055, 2.736, 12.168], [9.844, 2.376, 9.828], [6.267, 6.156, 8.334], [3.98, 6.71, 12.796], [4.55, 5.86, 6.424], [1.68, 8.185, 17.007], [10.116, 6.56, 5.437], [7.469, 5.895, 6.118], [5.995, 3.833, 6.895], [8.076, 2.392, 7.352], [6.428, 0.585, 9.549], [9.582, 6.472, 16.504], [9.087, 5.544, 6.228], [8.906, 1.673, 10.967], [3.85, 4.76, 8.595], [1.581, 5.959, 13.391], [1.219, 8.124, 11.967], [5.387, 7.268, 10.638], [0.375, 8.339, 10.597], [6.465, 2.39, 7.377], [8.02, 2.923, 11.506], [0.407, 6.831, 9.931], [8.489, 7.349, 11.71], [6.459, 4.529, 21.974], [10.156, 8.674, 20.274], [4.667, 0.447, 23.623], [8.159, 1.708, 25.202], [1.015, 10.367, 15.337], [1.184, 0.699, 21.493], [2.841, 3.261, 20.385], [6.405, 2.86, 25.631], [3.93, 1.718, 19.673], [6.469, 8.64, 20.153], [9.905, 4.294, 24.1], [6.554, 7.021, 21.346], [4.666, 5.696, 23.618], [9.912, 0.418, 25.576], [1.155, 0.452, 23.618], [4.661, 6.956, 25.199], [0.846, 4.108, 15.865], [4.65, 4.396, 20.037], [9.914, 8.109, 25.629], [8.162, 8.424, 23.816], [4.664, 8.423, 23.81], [4.687, 7.56, 16.715], [3.111, 6.998, 21.666], [4.66, 1.708, 25.202], [8.15, 4.603, 19.936], [4.472, 0.589, 21.446], [9.073, 9.301, 16.784], [8.213, 5.78, 21.563], [5.127, 10.014, 19.614], [1.156, 1.709, 25.201], [3.022, 5.668, 17.795], [1.156, 3.176, 23.809], [1.158, 6.959, 25.196], [9.892, 1.797, 21.785], [2.904, 9.909, 21.947], [1.334, 6.12, 21.475], [6.415, 0.418, 25.574], [4.659, 3.17, 23.807], [2.908, 5.667, 25.561], [9.912, 9.546, 24.102], [8.155, 5.702, 23.619], [2.907, 4.289, 24.097], [8.156, 3.175, 23.811], [1.15, 5.7, 23.616], [5.627, 10.35, 16.518], [2.869, 4.563, 21.959], [6.345, 9.768, 21.924], [6.528, 3.247, 20.025], [8.275, 2.046, 19.955], [2.909, 8.106, 25.627], [9.89, 4.486, 21.941], [9.891, 3.238, 20.299], [5.803, 5.239, 17.524], [6.41, 5.667, 25.575], [8.226, 9.614, 20.073], [6.409, 8.108, 25.632], [4.974, 0.794, 18.061], [6.414, 9.542, 24.105], [8.167, 0.451, 23.62], [4.69, 5.863, 21.495], [8.156, 0.675, 21.482], [6.408, 4.293, 24.101], [1.138, 2.253, 20.017], [9.906, 2.86, 25.629], [2.909, 0.417, 25.569], [8.161, 6.956, 25.203], [2.908, 2.858, 25.627], [3.444, 9.186, 15.051], [6.258, 1.781, 21.401], [1.161, 8.426, 23.805], [9.905, 5.668, 25.571], [2.912, 9.542, 24.102], [4.809, 7.114, 19.511], [9.483, 7.394, 18.738], [3.531, 9.073, 11.196], [8.494, 7.785, 17.161], [1.246, 7.412, 19.871], [7.318, 7.433, 15.746], [9.9, 3.32, 16.273], [6.181, 9.16, 14.896], [0.833, 6.294, 18.177], [9.93, 9.791, 22.01], [2.983, 0.258, 17.285], [4.616, 6.366, 17.906], [2.915, 1.943, 21.899], [6.104, 2.36, 18.295], [8.606, 4.181, 15.54], [1.152, 4.802, 19.852], [7.784, 10.218, 14.441], [5.17, 9.166, 12.823], [0.857, 10.13, 19.865], [7.067, 7.876, 18.295], [9.865, 1.741, 15.632], [9.666, 0.918, 12.156], [9.665, 10.267, 13.906], [9.836, 7.043, 21.556], [8.348, 6.134, 14.337], [2.268, 9.597, 16.197], [10.325, 8.056, 14.201], [9.82, 3.388, 18.012]]}, "structure_after_r2SCAN": {"cell_angstrom": [10.5, 10.5, 31.0], "elements": "O O Si O O O O Si Si O O Si O O O Si O O Si Si Si O O Si O O O Si O O Si Si O O O O O Si Si O O O Si Si O O Si O O Si O O O O O O O O O Si O Si Si O O O O Si Si O O Si O Hf O Hf O Hf Hf O O Hf Hf O O O O Hf O O O O O O O Hf O Hf O Hf O Hf O O Hf O O Hf O O O Hf O Hf O O O O O Hf O O O Hf O O O O Hf Hf O Hf Hf Hf O O O Hf O O O O O Hf O O O Tc O O Tc Yb Yb O O Tc O O O O O O O O O O Yb O Yb Tc O O", "tags": "0111010001010011100100100000110011000100101011101110101000011010111101111122111211212222112221121111121221112222222211111211121212211212222112221111111111111111111111111111", "positions_angstrom": [[2.293, 9.936, 7.343], [7.906, 0.592, 10.133], [4.492, 7.872, 11.788], [2.75, 5.404, 10.936], [10.026, 10.475, 7.549], [7.866, 6.641, 10.381], [7.614, 9.796, 6.24], [3.198, 8.731, 6.749], [0.568, 2.601, 8.816], [3.657, 1.096, 12.512], [9.346, 1.275, 5.452], [4.346, 10.298, 11.794], [1.461, 1.271, 8.824], [9.196, 4.045, 5.583], [5.594, 2.811, 12.384], [6.388, 6.133, 9.958], [7.502, 7.552, 12.946], [6.15, 9.936, 8.395], [1.002, 10.329, 8.243], [6.795, 3.816, 11.925], [3.392, 6.002, 7.625], [3.493, 7.612, 7.902], [9.34, 8.598, 11.162], [0.441, 7.893, 5.949], [5.853, 1.203, 6.434], [0.282, 7.858, 7.59], [1.754, 5.787, 7.692], [6.083, 5.442, 6.891], [7.203, 4.771, 13.123], [5.359, 0.37, 10.725], [0.398, 6.431, 8.401], [9.341, 2.633, 6.372], [6.178, 4.682, 10.646], [3.6, 2.936, 10.6], [2.081, 8.043, 5.677], [0.166, 2.857, 7.274], [4.703, 9.292, 6.267], [2.939, 4.203, 9.848], [6.062, 10.117, 6.779], [10.09, 9.16, 5.368], [3.31, 3.92, 13.003], [6.029, 2.026, 8.894], [2.91, 5.446, 12.554], [9.2, 10.286, 6.143], [0.882, 9.453, 9.615], [1.45, 3.821, 9.38], [0.507, 7.111, 13.056], [9.614, 5.577, 7.805], [9.675, 6.309, 12.389], [4.026, 2.687, 12.148], [9.809, 2.378, 9.775], [6.267, 6.156, 8.334], [3.976, 6.687, 12.772], [4.55, 5.86, 6.424], [1.856, 7.838, 16.811], [10.116, 6.56, 5.437], [7.469, 5.895, 6.118], [5.995, 3.833, 6.895], [8.076, 2.392, 7.352], [6.414, 0.582, 9.544], [9.663, 6.228, 16.273], [9.087, 5.544, 6.228], [8.911, 1.646, 10.921], [3.85, 4.76, 8.595], [1.573, 5.914, 13.361], [1.2, 8.111, 11.963], [5.34, 7.223, 10.591], [0.354, 8.337, 10.594], [6.465, 2.39, 7.377], [8.004, 2.873, 11.469], [0.388, 6.83, 9.929], [8.474, 7.319, 11.707], [6.679, 4.13, 21.744], [10.377, 8.308, 20.09], [4.885, 0.063, 23.394], [8.377, 1.325, 24.973], [1.267, 10.079, 15.16], [1.41, 0.324, 21.277], [3.047, 2.884, 20.157], [6.623, 2.476, 25.402], [4.126, 1.349, 19.451], [6.662, 8.288, 20.046], [10.123, 3.91, 23.871], [6.771, 6.618, 21.145], [4.884, 5.313, 23.389], [10.13, 0.034, 25.348], [1.374, 0.068, 23.39], [4.879, 6.572, 24.97], [1.007, 4.02, 15.92], [4.86, 4.025, 19.814], [10.133, 7.726, 25.4], [8.38, 8.041, 23.587], [4.882, 8.04, 23.582], [4.864, 7.207, 16.605], [3.322, 6.588, 21.435], [4.878, 1.325, 24.973], [8.374, 4.218, 19.728], [4.674, 0.231, 21.243], [9.203, 9.096, 16.745], [8.426, 5.39, 21.357], [5.358, 9.647, 19.43], [1.375, 1.325, 24.972], [3.217, 5.279, 17.634], [1.374, 2.792, 23.581], [1.376, 6.576, 24.967], [10.114, 1.416, 21.576], [3.126, 9.541, 21.723], [1.54, 5.721, 21.258], [6.634, 0.034, 25.345], [4.877, 2.787, 23.578], [3.126, 5.283, 25.333], [10.13, 9.162, 23.874], [8.373, 5.318, 23.39], [3.126, 3.906, 23.868], [8.374, 2.791, 23.583], [1.368, 5.316, 23.387], [5.804, 9.992, 16.342], [3.06, 4.173, 21.724], [6.559, 9.385, 21.737], [6.755, 2.862, 19.84], [8.486, 1.667, 19.78], [3.127, 7.723, 25.399], [10.105, 4.106, 21.728], [10.101, 2.85, 20.118], [6.007, 4.882, 17.333], [6.628, 5.283, 25.346], [8.434, 9.213, 19.914], [6.627, 7.724, 25.404], [5.194, 0.44, 17.895], [6.633, 9.158, 23.876], [8.385, 0.067, 23.392], [4.9, 5.468, 21.288], [8.383, 0.3, 21.283], [6.626, 3.91, 23.873], [1.346, 1.883, 19.812], [10.125, 2.477, 25.4], [3.127, 0.034, 25.341], [8.379, 6.573, 24.974], [3.126, 2.474, 25.398], [3.651, 8.83, 14.899], [6.471, 1.379, 21.189], [1.379, 8.042, 23.576], [10.124, 5.284, 25.343], [3.13, 9.158, 23.874], [5.042, 6.747, 19.325], [9.746, 7.096, 18.493], [3.482, 9.042, 11.168], [8.657, 7.543, 17.021], [1.458, 7.028, 19.671], [7.466, 7.297, 15.625], [10.091, 3.087, 16.087], [6.413, 9.003, 14.623], [1.075, 5.943, 17.977], [10.167, 9.417, 21.798], [3.202, -0.118, 17.12], [4.807, 5.978, 17.746], [3.139, 1.574, 21.667], [6.335, 1.99, 18.114], [8.789, 3.929, 15.355], [1.317, 4.428, 19.604], [7.95, 10.179, 14.259], [5.201, 9.138, 12.707], [1.071, 9.755, 19.657], [7.313, 7.535, 18.176], [10.214, 1.582, 15.278], [9.762, 0.909, 12.055], [9.844, 10.249, 13.806], [10.028, 6.653, 21.312], [8.407, 5.939, 14.267], [2.473, 9.251, 16.027], [10.318, 7.988, 14.18], [9.886, 2.915, 17.785]]}, "run_times": ["melt and quench of 2 cells with the learned potential PET-MAD, 64 runs (172 atoms): 3,918 to 6,129 s each on 4 vCPUs (AMD EPYC).", "r²SCAN relaxation in VASP, 125 runs (172 atoms): 1,512 to 23,569 s each on 16 vCPUs (AMD EPYC, Intel Xeon).", "HSE06 single point in VASP, 4 runs (172 atoms): 1,584 to 2,868 s each on 16 vCPUs (AMD EPYC).", "r²SCAN relaxation in VASP, with no result as it passed its time limit, 2 runs: 24,004 s each on 16 vCPUs (AMD EPYC)."]}